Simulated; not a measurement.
{"formula": "Mg14GaBi", "space_group": "Amm2", "property": "plasma frequency and Fermi velocity", "method": {"name": "r²SCAN", "program": "The DFT code and BoltzTraP2 26.3.1", "known_error": "In our tests on 28 metals, its plasma frequencies missed the measured ones by 13% in the median and were mostly too high, most of all in the magnets Fe and FeSn, at 1.7 and 2.6 times the measured."}, "notes": ["BoltzTraP2 interpolated the bands from 5211 irreducible k-points. The sums over the Fermi surface are at 300 K, without spin–orbit coupling. The plasma frequency is Drude's, unscreened. All electrons are taken to have one mean free path λ, which isn't calculated. Correlations that make electrons heavier are left out."], "caution": "The crystal's structure or ground state is in some doubt; see the notes after the results.", "structure": {"cell": {"a": 10.288, "b": 6.432, "c": 10.945}, "sites": [["Mg", "2a", 0, 0, 0], ["Mg", "2a", 0, 0, 0.4989], ["Mg", "4c", 0.2449, 0, 0.6703], ["Mg", "4c", 0.2532, 0, 0.1678], ["Mg", "4d", 0, 0.2486, 0.2506], ["Mg", "4e", 0.5, 0.2489, 0.7507], ["Mg", "8f", 0.252, 0.2439, 0.9183], ["Ga", "2b", 0.5, 0, 0.0049], ["Bi", "2b", 0.5, 0, 0.503]], "relaxed_in": "r²SCAN", "starting_structure": "a calculated one from the Alexandria database"}, "values": {"plasma_frequency_eV": 4.95, "rms_fermi_velocity_1e5_m_per_s": 7.67, "resistivity_times_mean_free_path_1e-16_ohm_m2": 16.3, "lowest_plasma_frequency_eV": 4.85, "highest_plasma_frequency_eV": 5.02, "resistivity_times_mean_free_path_along_best_axis_1e-16_ohm_m2": 15.9, "resistivity_times_mean_free_path_along_worst_axis_1e-16_ohm_m2": 16.7}, "ground_state": {"method": "r²SCAN", "program": "dft", "energy_above_hull_meV_per_atom": 67, "magnetic_order": "none"}, "notes_on_the_results": {"notes": ["The plasma frequency is 5.02 eV along a, 4.97 along c and 4.85 along b, with a root mean square of 4.95. On their own k-mesh, these sums have 0.36 states per eV and atom at the Fermi level.", "The resistivity times λ is 15.9 × 10⁻¹⁶ Ω m² along a, 16.4 along b and 16.7 along c, with a harmonic mean of 16.3.", "The remaining notes are on the crystal's structure and ground state.", "Another structure of this formula, one from the Materials Project in space group P-6m2, lies 12 meV per atom below the crystal."]}, "run_times": {"this_property": ["r²SCAN single point with band energies, 13 runs (16 atoms, 120 k-points): from 15 s (bands at 46 k-points) to 4.9 min (bands at 1,737 k-points) on 16 vCPUs, summing to 19 min.", "BoltzTraP2, band interpolation and Boltzmann transport, 5 runs (16 atoms): from 6 s (9 bands, 46 irreducible k-points) to 36 s (9 bands, 1,799 irreducible k-points) on 4 vCPUs (AMD EPYC), summing to 72 s.", "BoltzTraP2, band interpolation and Boltzmann transport (16 atoms, 9 bands, 5,211 irreducible k-points): 97 s on 32 vCPUs (Intel Xeon).", "Together these used 6.0 vCPU-hours."]}}